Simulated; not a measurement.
{"formula": "Sc4Zr2Ga3N3", "space_group": "C2/c", "property": "relaxed structure and formation energy", "method": {"name": "r²SCAN", "program": "dft", "known_error": "On compounds other than oxides and halides in our tests, it missed measured formation enthalpies by 0.06 eV per atom and volumes by 1.6% on average. Its competing phases and elements may have used any of our builds. Put on one zero, their energies agreed within 0.13 meV per atom in nine of ten, but about one magnetic run in fifty ended in another state."}, "notes": ["A learned potential took the relaxation's first steps, and DFT finished it. No distortion of lower symmetry was looked for, except any that an order of spins or orbitals brings, so the crystal may be unstable against one.", "The hull is built from a list of measured and predicted phases of these elements, in the same method. Most of those were relaxed by a learned potential and then loosely by DFT, which in a few left the potential's cell as it was.", "In our tests the cohesive energies of 22 transition metals missed by 0.4 eV per atom on average, and a compound carries its elements' errors in proportion.", "The states at the Fermi level are averaged over about 0.1 eV.", "A label such as Sc1 counts that element's sites, in the structure's order.", "Our list of phases has no other structure of this formula, so none was compared."], "values": {"formation_energy_eV_per_atom": -1.325, "energy_above_hull_meV_per_atom": 120, "cohesive_energy_eV_per_atom": 5.52, "band_gap_eV": 0.0, "states_at_fermi_level_per_eV_per_atom": 0.37, "unenhanced_sommerfeld_coefficient_mJ_per_K2_per_mol_of_atoms": 0.88, "density_g_per_cm3": 5.35, "volume_Å3_per_atom": 15.87, "magnetic_order": "none", "dimensions_of_bonding": 3, "is_polar": false, "nearest_neighbours_Å": {"Sc–N": 2.23, "Zr–N": 2.24, "Zr–Ga": 2.92}, "neighbours": {"Sc1 and Sc2": "3 N at 2.23 to 2.24 Å, 3 Ga at 2.94 to 2.95 Å, 5 Sc at 3.07 to 3.26 Å and 4 Zr at 3.09 to 3.25 Å", "Zr": "3 N at 2.24 Å, 3 Ga (2 at 2.92 and 1 at 2.93 Å), 8 Sc at 3.09 to 3.25 Å and 1 Zr at 3.11 Å", "Ga1 and Ga2": "2 Zr at 2.92 to 2.93 Å, 4 Sc at 2.94 to 2.95 Å and 6 Ga at 3.22 to 3.25 Å [anticuboctahedron]", "N1": "2 Zr at 2.24 Å and 4 Sc at 2.24 Å [NZr₂Sc₄ octahedron, angles 87 to 93°]", "N2": "4 Sc (2 at 2.23 and 2 at 2.24 Å) and 2 Zr at 2.24 Å [NSc₄Zr₂ octahedron, angles 87 to 93°]"}, "lowest_mixture_of_other_formulas": [{"formula": "ScN", "space_group": "Fm-3m", "share_of_atoms": 0.5, "formation_energy_eV_per_atom": -2.18, "structure_is_from": "the Materials Project"}, {"formula": "ZrGa", "space_group": "I4_1/amd", "share_of_atoms": 0.333, "formation_energy_eV_per_atom": -0.724, "structure_is_from": "the Materials Project"}, {"formula": "ScGa", "space_group": "Cmcm", "share_of_atoms": 0.167, "formation_energy_eV_per_atom": -0.683, "structure_is_from": "the Materials Project"}], "energy_above_that_mixture_meV_per_atom": 120}, "structure": {"cell": {"a": 9.716, "b": 5.612, "c": 14.345, "beta": 103.07}, "sites": [["Sc", "8f", 0.1124, 0.0817, 0.0875], ["Sc", "8f", 0.2201, 0.0844, 0.4125], ["Zr", "8f", 0.0544, 0.4161, 0.9114], ["Ga", "4e", 0, 0.9145, 0.25], ["Ga", "8f", 0.1656, 0.4173, 0.2495], ["N", "4c", 0.25, 0.25, 0], ["N", "8f", 0.0832, 0.2504, 0.5]], "relaxed_in": "r²SCAN", "before_relaxation": {"source": "a calculated one from the Open Quantum Materials Database", "space_group": "C2/c", "cell": {"a": 9.722, "b": 5.617, "c": 14.415, "beta": 103.03}, "sites": [["Sc", "8f", 0.1123, 0.0824, 0.0869], ["Sc", "8f", 0.2205, 0.0839, 0.4131], ["Zr", "8f", 0.0536, 0.4163, 0.9105], ["Ga", "4e", 0, 0.9203, 0.25], ["Ga", "8f", 0.168, 0.414, 0.2496], ["N", "4c", 0.25, 0.25, 0], ["N", "8f", 0.0835, 0.2495, 0.5]]}}, "notes_on_the_results": {"notes": ["Through its 3 N, each Sc shares edges with 2 Sc and 1 Zr, and corners with 5 Sc (Sc–N–Sc 93 to 180°) and 4 Zr. Through its 3 N, Zr shares edges with 2 Sc and 1 Zr, and corners with 8 Sc and 1 Zr (Zr–N–Zr 180°). That count leaves out Ga.", "The formation energy is relative to hcp Sc (ferromagnetic in r²SCAN, unlike the real metal; the moments lower that metal by about 40 meV per Sc atom), ω-Zr (lower in r²SCAN than its usual form), α-Ga and N₂ molecules.", "No lower state came from starting with parallel spins."]}, "run_times": {"relaxation_and_ground_state": ["The learned potential PET-MAD, first guess at the structure, which DFT may not use (24 atoms): 12 s on 4 vCPUs (Intel Xeon).", "r²SCAN single point (24 atoms, 24 k-points, spin-polarised): 53 s on 4 vCPUs (Intel Xeon).", "r²SCAN single point, 4 runs (24 atoms): from 13 s (90 k-points, light settings) to 36 s (243 k-points) on 16 vCPUs (Intel Xeon), summing to 1.9 min.", "r²SCAN relaxation, 2 runs (24 atoms): 43 s (96 k-points, 7 steps) and 75 s (243 k-points, 4 steps) on 16 vCPUs (Intel Xeon).", "r²SCAN single point with band energies (24 atoms, 120 k-points, bands at 164 k-points): 54 s on 16 vCPUs (Intel Xeon).", "Together these used 80 vCPU-minutes."]}}